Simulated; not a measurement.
{"material": "amorphous SiO₂/largely crystalline HfO₂ with an oxide layer of 75% Ti and 25% Li", "family": "dipole layers between amorphous silica and largely crystalline hafnia", "design": {"dopant": "Li", "codopant": "Ti", "share": 75}, "added_cations_1e14_per_cm2": {"Li": 1.81, "Ti": 5.44}, "method": "Learned potentials made this structure. NEP89 quenched the two films, and PET-MAD relaxed them, and then, with every mass set to 25 u, melted the middle of the stack at 5000 K, held it at 3200 K for 4.5 ps, cooled it to 1400 K in 9 ps and then to 100 K, and relaxed it. r²SCAN at 500 eV (PAW, Γ point, dipole correction) then relaxed it for up to 12 steps, towards 0.12 eV/Å. Atoms tagged 0 stayed where the potentials put them, and those tagged 2 moved as one body. The undoped stacks' and crystalline oxides' values were calculated beforehand in the DFT code, with the same PAW files. A threshold shift is the vacuum step of a blank, which is the same stack with a layer of HfO₂, less this stack's.", "check_against_measurements": "This method missed its check: for six elements, differences between mean shifts were 0.32 V off, where 0.25 was allowed and predicting no change gives 0.44. That supports a large change's direction, and not its size. The other quantities are unchecked. No measured shift was compared for Li. Measured with Ti alone, in other stacks: about +0.25 V for 1 nm of its oxide (Maeng et al., Applied Physics Letters 96, 082905, 2010).", "limits": "There is no silicon channel, gate metal or fixed charge, and the layer was put at the interface by hand. The potentials have no explicit long-range electrostatics. PET-MAD's energies favour large dipoles more than r²SCAN's do, so it probably exaggerates differences between layers. The slab's free faces can set its gap. The melt's height is fixed by an assumed volume for each oxide, which the added thickness mostly repeats.", "note": "This is one small glass. Its step scatters from glass to glass by 0.6 to 1.2 V, depending on the layer, so only the mean of many is a prediction. A state's shares are as the DFT code divides it among the atoms, and another division would give other shares.", "zero_of_the_shifts": "The blank only adds HfO₂ to HfO₂, which should shift nothing, yet its vacuum step lies 0.26 ± 0.05 V from that of the stack with no layer, for an unknown cause. So the zero of these shifts is unsure by about that much, and those from the blank were mostly more negative than the measured ones.", "threshold_shift_of_all_cells_V": {"mean": -0.454, "standard_error": 0.077, "cells": 128, "mean_from_the_stack_with_no_layer": -0.189}, "r2SCAN": {"vacuum_step_hafnia_less_silica_eV": -1.498, "slab_gap_eV": 3.543, "highest_filled_state_shares": {"O": 0.95, "Si": 0.0, "Hf": 0.04, "Ti": 0.0, "Li": 0.0}, "lowest_empty_state_shares": {"O": 0.2, "Si": 0.01, "Hf": 0.03, "Ti": 0.76, "Li": 0.0}, "threshold_shift_V": 0.353, "largest_force_left_eV_per_angstrom": 0.113, "dopants": {"Li": {"effective_coordination_number": 3.56, "oxygen_bond_angstrom": 1.979, "share_of_its_oxygens_on_Si": 0.29, "share_of_its_oxygens_on_Hf": 0.86}, "Ti": {"effective_coordination_number": 4.2, "oxygen_bond_angstrom": 1.862, "share_of_its_oxygens_on_Si": 0.46, "share_of_its_oxygens_on_Hf": 0.58}}, "Si_O_Si_bridges": 38, "oxygens_on_one_Si": 20, "O_O_bonds": 0}, "structure_from_the_learned_potentials": {"cell_angstrom": [10.5, 10.5, 28.0], "elements": "O O O O O O O O O Si O O Si Si O Si Si Si O O O O O O O Si O O O O O Si O O O O O O O O O O Si Si Si O Si O O O Si O O O Si Si O O Si Si Si O Si O Si Si O O Si O Si Si O Hf O O Hf Hf Hf O O Hf Hf O O O O Hf O O O O Hf Hf Hf Hf Hf O O O O Hf Hf O O O Hf O Hf O O O Hf Hf O O Hf O O Hf O Hf O O O Hf Hf O O O O O O Hf O O O O O O O O O O Ti O O O Ti O O Ti O O Ti Li Ti O Ti O O O O O Li", "tags": "011011101101010001010010001001110010000111001101111111010001000001001111211122121221111211221111112221122222122211212222221212211111221222121111111111111111111111111", "positions_angstrom": [[2.528, 2.356, 7.565], [3.832, 9.039, 9.133], [8.971, 8.542, 10.28], [9.384, 2.866, 5.292], [2.263, 2.33, 12.083], [0.745, 4.287, 11.251], [7.429, 7.423, 12.107], [5.701, 1.542, 7.95], [4.198, 1.939, 10.082], [2.34, 8.426, 9.46], [9.777, 0.232, 5.562], [2.496, 7.519, 10.783], [1.121, 2.605, 8.339], [9.722, 0.392, 16.03], [4.651, 5.591, 5.023], [5.046, 5.304, 8.177], [5.757, 1.38, 6.338], [9.91, 9.675, 9.557], [10.267, 6.33, 7.378], [5.464, 7.058, 14.125], [6.161, 8.542, 7.68], [0.676, 4.146, 8.182], [5.361, 3.457, 17.696], [8.3, 8.687, 6.01], [2.06, 7.514, 8.163], [2.782, 2.344, 5.946], [3.528, 0.106, 11.921], [6.246, 7.569, 5.237], [6.214, 5.723, 7.145], [9.416, 0.572, 10.206], [1.032, 9.405, 9.67], [1.696, 7.222, 12.167], [2.756, 3.814, 5.259], [6.211, 10.37, 5.863], [6.9, 2.023, 10.241], [10.495, 1.789, 7.498], [9.468, 9.701, 8.017], [2.093, 6.323, 5.853], [4.251, 1.66, 5.724], [6.219, 8.668, 10.21], [1.11, 2.102, 9.851], [9.386, 5.303, 9.732], [6.706, 8.83, 6.183], [8.045, 3.649, 5.879], [3.879, 9.304, 18.273], [4.822, 2.393, 12.51], [3.29, 5.213, 5.841], [8.955, 4.852, 12.484], [10.007, 2.206, 12.136], [4.882, 6.637, 9.09], [3.697, 1.688, 11.604], [5.504, 3.998, 9.036], [7.589, 10.134, 11.853], [0.511, 7.056, 15.379], [1.117, 7.121, 6.892], [7.565, 8.684, 11.096], [1.428, 1.684, 5.298], [7.371, 4.934, 5.05], [9.78, 4.975, 8.144], [0.87, 2.687, 11.344], [6.162, 5.963, 5.54], [6.855, 2.518, 5.902], [9.676, 9.382, 6.446], [8.59, 4.231, 7.319], [10.389, 1.69, 5.866], [5.259, 8.23, 9.0], [3.717, 4.89, 7.371], [0.492, 8.458, 6.2], [8.53, 8.241, 15.656], [0.204, 6.708, 11.769], [5.581, 2.391, 9.333], [9.987, 5.32, 11.292], [3.627, 9.074, 22.977], [3.431, 3.958, 17.347], [3.375, 2.455, 18.87], [8.303, 6.903, 14.798], [1.878, 2.673, 22.547], [1.879, 7.922, 22.545], [9.117, 3.23, 13.844], [7.13, 6.633, 22.914], [6.047, 5.967, 17.087], [3.627, 5.258, 21.447], [5.378, 7.921, 22.546], [5.223, 8.629, 17.589], [0.002, 2.537, 18.359], [3.519, 7.932, 19.067], [7.108, 8.014, 19.133], [0.132, 0.008, 21.446], [1.205, 7.989, 17.742], [6.188, 4.76, 13.197], [0.126, 3.824, 22.971], [5.377, 9.388, 21.158], [4.039, 0.92, 15.759], [5.44, 1.788, 18.872], [5.447, 6.788, 18.777], [1.616, 1.318, 18.438], [7.09, 9.551, 17.754], [0.231, 3.982, 14.816], [0.129, 6.634, 22.913], [3.63, 1.384, 22.92], [1.879, 4.137, 21.156], [8.71, 6.659, 18.847], [1.365, 8.795, 15.969], [8.881, 9.392, 21.154], [1.881, 1.411, 20.965], [8.882, 6.663, 20.959], [8.878, 2.671, 22.54], [0.129, 9.075, 22.971], [0.158, 5.354, 16.169], [7.126, 3.822, 22.967], [5.375, 1.409, 20.959], [7.13, 1.382, 22.91], [7.155, 4.282, 17.145], [1.911, 6.569, 18.871], [5.378, 6.66, 20.962], [8.772, 8.052, 17.284], [5.377, 2.672, 22.541], [8.878, 4.14, 21.152], [8.884, 1.412, 20.958], [0.128, 5.257, 21.445], [1.881, 6.659, 20.962], [7.129, 0.006, 21.445], [0.083, 0.263, 19.362], [3.628, 3.825, 22.973], [3.913, 0.031, 19.331], [7.128, 5.257, 21.445], [3.628, 0.007, 21.451], [0.055, 5.916, 19.377], [2.951, 9.969, 17.123], [4.665, 10.085, 14.435], [3.716, 5.406, 19.076], [2.515, 2.28, 16.555], [1.881, 9.386, 21.153], [8.88, 7.924, 22.542], [7.143, 5.425, 19.296], [3.628, 6.632, 22.917], [0.129, 1.383, 22.917], [5.376, 4.138, 21.151], [7.665, 3.738, 15.251], [7.129, 9.073, 22.97], [8.969, 5.302, 17.286], [7.54, 2.168, 13.009], [1.666, 5.073, 17.45], [9.698, 1.543, 14.947], [5.996, 3.023, 13.692], [9.742, 9.363, 15.297], [0.672, 0.265, 16.746], [7.604, 2.713, 18.53], [9.056, 1.577, 18.927], [7.198, 9.159, 15.715], [7.081, 0.329, 19.34], [3.101, 9.753, 13.464], [3.107, 8.01, 15.192], [1.67, 8.622, 13.003], [3.727, 6.425, 14.491], [5.488, 8.618, 15.233], [7.035, 6.352, 13.481], [5.499, 0.625, 17.239], [8.162, 1.274, 11.339], [5.031, 2.496, 15.149], [2.251, 0.318, 14.616], [3.647, 5.068, 15.639], [8.638, 0.484, 17.256], [2.621, 6.197, 13.053], [1.193, 2.073, 15.098]]}, "structure_after_r2SCAN": {"cell_angstrom": [10.5, 10.5, 28.0], "elements": "O O O O O O O O O Si O O Si Si O Si Si Si O O O O O O O Si O O O O O Si O O O O O O O O O O Si Si Si O Si O O O Si O O O Si Si O O Si Si Si O Si O Si Si O O Si O Si Si O Hf O O Hf Hf Hf O O Hf Hf O O O O Hf O O O O Hf Hf Hf Hf Hf O O O O Hf Hf O O O Hf O Hf O O O Hf Hf O O Hf O O Hf O Hf O O O Hf Hf O O O O O O Hf O O O O O O O O O O Ti O O O Ti O O Ti O O Ti Li Ti O Ti O O O O O Li", "tags": "011011101101010001010010001001110010000111001101111111010001000001001111211122121221111211221111112221122222122211212222221212211111221222121111111111111111111111111", "positions_angstrom": [[2.528, 2.356, 7.565], [3.877, 9.055, 9.085], [9.086, 8.535, 10.227], [9.384, 2.866, 5.292], [2.307, 2.254, 12.102], [0.798, 4.241, 11.236], [7.673, 7.274, 11.899], [5.701, 1.542, 7.95], [4.253, 2.037, 10.135], [2.378, 8.473, 9.416], [9.777, 0.232, 5.562], [2.528, 7.614, 10.762], [1.121, 2.605, 8.339], [10.069, 0.183, 15.742], [4.651, 5.591, 5.023], [5.046, 5.304, 8.177], [5.757, 1.38, 6.338], [9.979, 9.704, 9.523], [10.267, 6.33, 7.378], [5.844, 7.004, 13.835], [6.161, 8.542, 7.68], [0.676, 4.146, 8.182], [5.785, 3.38, 17.659], [8.3, 8.687, 6.01], [2.06, 7.514, 8.163], [2.782, 2.344, 5.946], [3.622, 0.027, 11.741], [6.246, 7.569, 5.237], [6.214, 5.723, 7.145], [9.457, 0.586, 10.164], [1.102, 9.49, 9.603], [1.805, 7.174, 12.147], [2.756, 3.814, 5.259], [6.211, 10.37, 5.863], [6.933, 2.013, 10.219], [10.495, 1.789, 7.498], [9.468, 9.701, 8.017], [2.093, 6.323, 5.853], [4.251, 1.66, 5.724], [6.273, 8.611, 10.204], [1.18, 2.07, 9.834], [9.418, 5.299, 9.737], [6.706, 8.83, 6.183], [8.045, 3.649, 5.879], [4.27, 9.145, 18.02], [4.844, 2.2, 12.677], [3.29, 5.213, 5.841], [8.983, 4.807, 12.434], [10.061, 2.154, 12.051], [4.88, 6.63, 9.098], [3.765, 1.641, 11.622], [5.545, 4.008, 9.022], [7.648, 10.058, 11.813], [0.832, 6.834, 15.012], [1.117, 7.121, 6.892], [7.668, 8.629, 11.014], [1.428, 1.684, 5.298], [7.371, 4.934, 5.05], [9.78, 4.975, 8.144], [0.94, 2.644, 11.317], [6.162, 5.963, 5.54], [6.855, 2.518, 5.902], [9.676, 9.382, 6.446], [8.59, 4.231, 7.319], [10.389, 1.69, 5.866], [5.283, 8.213, 8.996], [3.717, 4.89, 7.371], [0.492, 8.458, 6.2], [8.861, 8.083, 15.361], [0.306, 6.651, 11.782], [5.617, 2.407, 9.323], [10.056, 5.294, 11.272], [4.081, 8.931, 22.704], [3.913, 3.687, 16.892], [3.779, 2.158, 18.403], [8.595, 6.741, 14.526], [2.332, 2.53, 22.273], [2.332, 7.779, 22.271], [9.289, 3.088, 13.788], [7.584, 6.49, 22.64], [6.402, 5.813, 16.838], [4.081, 5.115, 21.173], [5.832, 7.778, 22.272], [5.591, 8.467, 17.307], [0.342, 2.336, 17.985], [3.894, 7.784, 18.807], [7.527, 7.868, 18.844], [0.585, -0.134, 21.172], [1.692, 7.633, 17.29], [6.22, 4.627, 13.104], [0.58, 3.681, 22.697], [5.831, 9.246, 20.884], [4.333, 0.76, 15.574], [5.861, 1.6, 18.606], [5.832, 6.648, 18.516], [1.962, 1.13, 18.031], [7.459, 9.394, 17.473], [0.459, 3.851, 14.61], [0.583, 6.492, 22.64], [4.083, 1.241, 22.646], [2.332, 3.995, 20.882], [9.163, 6.551, 18.569], [1.7, 8.56, 15.542], [9.334, 9.25, 20.88], [2.334, 1.268, 20.692], [9.335, 6.52, 20.685], [9.332, 2.528, 22.266], [0.583, 8.933, 22.697], [0.624, 5.197, 15.978], [7.579, 3.679, 22.693], [5.829, 1.267, 20.686], [7.583, 1.24, 22.636], [7.544, 4.177, 17.047], [2.378, 6.331, 18.579], [5.832, 6.518, 20.688], [9.172, 7.907, 16.974], [5.83, 2.529, 22.267], [9.331, 3.998, 20.878], [9.338, 1.27, 20.684], [0.581, 5.114, 21.171], [2.334, 6.517, 20.688], [7.582, -0.137, 21.171], [0.502, 0.096, 19.073], [4.082, 3.682, 22.699], [4.441, -0.158, 19.082], [7.581, 5.115, 21.171], [4.082, -0.136, 21.177], [0.499, 5.758, 19.081], [3.313, 9.862, 16.915], [5.03, 10.062, 14.174], [4.177, 5.26, 18.849], [2.723, 2.107, 16.202], [2.335, 9.243, 20.88], [9.333, 7.782, 22.268], [7.612, 5.299, 19.015], [4.082, 6.49, 22.643], [0.582, 1.24, 22.643], [5.83, 3.996, 20.877], [7.807, 3.593, 15.105], [7.582, 8.931, 22.696], [9.387, 5.187, 17.007], [7.631, 2.096, 12.971], [2.159, 4.781, 17.202], [9.993, 1.397, 14.729], [6.125, 2.971, 13.716], [10.052, 9.192, 14.942], [1.013, -0.022, 16.434], [8.031, 2.545, 18.308], [9.45, 1.372, 18.65], [7.542, 9.008, 15.437], [7.525, 0.163, 19.066], [3.443, 9.589, 13.28], [3.551, 7.94, 14.843], [1.808, 8.521, 13.078], [4.127, 6.317, 14.145], [5.834, 8.534, 14.928], [7.363, 6.155, 13.245], [5.92, 0.481, 16.933], [8.179, 1.217, 11.301], [5.113, 2.595, 15.282], [2.595, 0.148, 14.402], [3.967, 5.058, 15.348], [9.013, 0.295, 16.98], [2.857, 6.124, 12.828], [1.522, 2.002, 14.673]]}, "run_times": ["melt and quench of 2 cells with the learned potential PET-MAD, 64 runs (165 atoms): 2,270 to 5,485 s each on 4 vCPUs (AMD EPYC, Intel Xeon).", "r²SCAN relaxation, 128 runs (165 atoms): 124 to 843 s each on 16 vCPUs (AMD EPYC, Intel Xeon).", "HSE06 single point, 4 runs (165 atoms): 485 to 1,230 s each on 16 vCPUs (AMD EPYC, Intel Xeon)."]}